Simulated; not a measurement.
{"formula": "KNa2P3O9", "space_group": "P-1", "property": "point defect", "of": {"defect": "Tb on Na's site", "site": ["Na", "2i", 0.2274, 0.9273, 0.8294]}, "method": {"name": "DD-RSH-CAM supercell at one k-point, with the atoms held where r²SCAN left them after a search in PBEsol, and corrected for its size, with the 4f electrons of Tb held in the core, as many as Tb³⁺ has", "program": "VASP 6.6.1, with our DFT code for the band gap and the permittivities, and pydefect 0.10.1 for the correction", "known_error": "This sort of defect wasn't checked systematically, but donors' levels deeper than 0.1 eV were 0.4 eV from measured ones on average, and anion vacancies' 0.2 eV; any level at which the 4f shell of Tb gains or loses an electron is missing, and so is any charge that needs one."}, "notes": ["Charges from +2 to 0 were calculated, in a supercell of 90 atoms whose images lie 10.8 Å apart. There, at one mean-value k-point, away from Γ, VASP relaxed eleven defect structures with PBEsol, and then, with r²SCAN, the best at each charge that the defect held. A relaxation stops, often at its first step in the second functional, once it is predicted to gain under 4 meV more in the first or 8 meV in the second, and that gain is counted. One that runs out of steps may have up to 50 meV left. The size correction (after Kumagai and Oba) uses a static permittivity of 5.4 to 6.7 by axis. Of two sites it is on the one that is lowest at a charge of +2, by 0.32 eV in PBEsol. Its other charges were started only there, and on another site its levels may differ.", "The 4f electrons of Tb are held in the core, so any band edge, level or trapping that they would bring is left out.", "Only the nearest neighbours are listed, so longer bonds may be left out.", "In our tests on nine oxides of Zn, Cd or main-group metals, DD-RSH-CAM's gap was always wider than the measured one, by 0.7 eV on average. So this gap may be too wide, and levels may lie nearer one edge or both than is given.", "The remaining notes are on the crystal's structure and ground state.", "The gap in r²SCAN is typically 20 to 30% too narrow, by our tests."], "caution": "Some of these results are doubtful; see the notes after them.", "structure": {"cell": {"a": 6.728, "b": 6.878, "c": 9.449, "alpha": 86.91, "beta": 70.04, "gamma": 75.55}, "sites": [["K", "2i", 0.1588, 0.4648, 0.1628], ["Na", "2i", 0.2274, 0.9273, 0.8294], ["Na", "2i", 0.2851, 0.2166, 0.4869], ["P", "2i", 0.237, 0.7448, 0.4763], ["P", "2i", 0.2931, 0.9547, 0.1942], ["P", "2i", 0.3746, 0.3877, 0.7811], ["O", "2i", 0.0623, 0.6496, 0.5671], ["O", "2i", 0.1492, 0.8723, 0.3503], ["O", "2i", 0.1576, 0.0042, 0.0963], ["O", "2i", 0.248, 0.2659, 0.7386], ["O", "2i", 0.2583, 0.5785, 0.8697], ["O", "2i", 0.3326, 0.867, 0.548], ["O", "2i", 0.3943, 0.1067, 0.2294], ["O", "2i", 0.4317, 0.5682, 0.3662], ["O", "2i", 0.479, 0.7483, 0.1264]], "relaxed_in": "r²SCAN", "starting_structure": "a measured one from the Crystallography Open Database"}, "values": {"host_band_gap_eV": 10.37, "stable_charges": [2, 1, 0], "further_charges_may_be_stable": true, "transition_levels": [{"charges": "+2/+1", "above_valence_band_eV": 7.62, "below_conduction_band_eV": 2.75}, {"charges": "+1/0", "above_valence_band_eV": null, "below_conduction_band_eV": null}]}, "ground_state": {"method": "r²SCAN", "program": "our DFT code", "energy_above_hull_meV_per_atom": 1, "magnetic_order": "none"}, "notes_on_the_results": {"notes": ["VASP then ran DD-RSH-CAM on two of the defect's structures and on the perfect cell, with the atoms held. Those are the states that were stable in r²SCAN or might become so, and the hybrid hasn't tested any other charge. The valence-band top is the perfect cell's highest level, moved by r²SCAN's step from its k-point to the true top, and the gap of 10.4 eV is DD-RSH-CAM's by our DFT code. DD-RSH-CAM's share of exact exchange falls from 100% at short range to 44% at long range, which is the inverse of the crystal's electronic permittivity, and is half way between at 0.3 Å.", "As the Fermi level rises through the gap, the defect's charge goes from +2 to +1, then 0. (+2/+1) lies 7.62 eV above the valence-band top and 2.75 eV below the conduction-band bottom. (+1/0) isn't settled: at a charge of 0, a further electron may well be held like the one before it, but this method can't show by how much. It isn't known whether the defect can turn negative.", "Counting from the valence-band top, the study from r²SCAN's energies, in HSE06's gap of 7.2 eV, has (+2/+1) at 3.93 eV; (+1/0) not settled. That puts (+2/+1) 3.23 eV below HSE06's conduction-band bottom. That study's energy at a charge of +1 isn't plain r²SCAN's, whose self-interaction tends to spread a carrier. The trapped electron's energy is taken from its orbital, as calculated in the same structure without that carrier. Not all of that study's levels are settled.", "At a charge of +2, it has 6 O at 2.25 to 2.32 Å, where Na had 6 O at 2.36 to 2.54 Å. At a charge of +1, with one unpaired electron and 65% of the atoms' spin on one P and one O, it has 7 O at 2.29 to 2.44 Å, where Na had 6 O at 2.36 to 2.54 Å, and lies 0.3 Å off the site, and one O atom has moved 1.0 Å towards the defect's site.", "At a charge of +1, DD-RSH-CAM leaves a force of 1.5 eV/Å, net of any in the perfect cell, on an atom, so that state might gain up to some tenths of an eV by relaxing. With self-interaction taken out, the study in r²SCAN traps an electron 3.23 eV from the conduction-band bottom, at a charge of +1. Methods can differ by half an eV or more on such a carrier, even on one structure."]}, "run_times": {"this_property": ["Our DFT code, r²SCAN DFPT permittivity and Born charges with their ground state (30 atoms, 24 k-points, further k-points of its own for the field's response): 16 s on 16 vCPUs (AMD EPYC).", "Our DFT code, RPA@r²SCAN dielectric matrix at one q-point with its ground state (30 atoms, 2 k-points, 1,659 empty bands, 150 eV screening cutoff): 50 s on 16 vCPUs (AMD EPYC).", "Our DFT code, DD-RSH-CAM single point (30 atoms, 18 k-points): 79 s on 16 vCPUs (AMD EPYC).", "Our DFT code, DD-RSH-CAM's screened stand-in single point with band energies (30 atoms, 18 k-points, bands at 3 k-points): 3.0 min on 16 vCPUs (AMD EPYC).", "Our DFT code, r²SCAN single point (30 atoms, 24 k-points): 23 s on 4 vCPUs (AMD EPYC).", "Our DFT code, HSE06 single point with band energies (30 atoms, 18 k-points, bands at 3 k-points): 2.1 min on 16 vCPUs (AMD EPYC).", "Our DFT code, r²SCAN single point with band energies (30 atoms, 60 k-points, bands at 4 k-points): 13 s on 16 vCPUs (AMD EPYC).", "Our DFT code, r²SCAN DFPT Γ-point phonons, permittivity and Born charges with their ground state (30 atoms, 24 k-points, further k-points of its own for the field's response): 87 s on 16 vCPUs (AMD EPYC).", "pydefect, finite-size charge corrections, 17 runs: 2 to 4 s each on 4 vCPUs, summing to 42 s.", "Its runs, timed or not, include those on the perfect crystal, and the semilocal search for the defect's structures."]}}